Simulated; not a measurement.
{"formula": "Tl3OsCl7", "space_group": "Cm", "property": "effective masses", "method": {"name": "r²SCAN+rVV10 without spin–orbit coupling or phonons, as the bare bands' conductivity masses, averaged over each edge's carriers at 300 K", "program": "The DFT code and BoltzTraP2 26.3.1"}, "notes": ["A carrier's mass is the harmonic mean over directions.", "The distance to the next band is the least at one k-point, among the states within 0.1 eV of the edge.", "Spin–orbit coupling on its heavy atoms can change the masses markedly.", "The moments are held in their order, which a real crystal may have lost at 300 K. Another order, even of nearly the same energy, can halve or double a heavy mass.", "Values are capped at 50 mₑ. A heavier mass is only rough, and the interpolation's noise can make it far too light.", "The remaining notes are on the crystal's structure and ground state.", "Without a U, the gap in r²SCAN+rVV10 of a compound with moments on an open d shell can be several times too narrow.", "The magnetic orders were compared without spin–orbit coupling, which is strong on Os, and can change which is lowest.", "r²SCAN+rVV10 can choose the wrong magnetic order, or give one to a crystal that really has none."], "caution": "Some of these results are doubtful; see the notes after them.", "structure": {"cell": {"a": 9.476, "b": 9.767, "c": 7.36, "beta": 112.76}, "sites": [["Tl", "2a", 0, 0, 0], ["Tl", "4b", 0.0223, 0.2545, 0.4435], ["Os", "2a", 0.5132, 0, 0.9332], ["Cl", "2a", 0.372, 0, 0.1359], ["Cl", "2a", 0.6519, 0, 0.7301], ["Cl", "2a", 0.9593, 0, 0.6062], ["Cl", "4b", 0.1769, 0.3288, 0.1234], ["Cl", "4b", 0.3563, 0.1715, 0.739]], "relaxed_in": "r²SCAN+rVV10", "starting_structure": "a calculated one from the Alexandria database"}, "values": {"electron_mass_mₑ": 4.2, "electron_masses_by_direction_mₑ": {"along b": 2.5, "at 13° from the normal to the ab plane": 3.4, "at 13° from a": "over 50"}, "electron_density_of_states_mass_mₑ": 6.1, "effective_density_of_conduction_states_at_300_K_per_cm3": 3.7e+20, "distance_to_the_next_conduction_band_of_its_spin_eV": 0.0, "hole_mass_mₑ": 2.7, "hole_masses_by_direction_mₑ": {"at 18° from a": 1.6, "at 18° from the normal to the ab plane": 2.9, "along b": 8.3}, "hole_density_of_states_mass_mₑ": 2.8, "effective_density_of_valence_states_at_300_K_per_cm3": 1.2e+20, "distance_to_the_next_valence_band_of_its_spin_eV": 0.38}, "ground_state": {"method": "r²SCAN+rVV10", "program": "dft", "energy_above_hull_meV_per_atom": 86, "magnetic_order": "antiferromagnetic"}, "notes_on_the_results": {"notes": ["Electrons: 2.46 mₑ along b, 3.43 at 13° from the normal to the ab plane and 70 at 13° from a, with a harmonic mean of 4.21. Their density-of-states mass, with all bands and valleys, is 6.06 mₑ. At the edge's own wavevector, the next band of its spin lies 0.18 eV higher. Among the states within 0.1 eV of the edge, that vertical distance falls to zero.", "The gap of these bands, 0.27 eV, is well under HSE06's, 1.27, so their edges may be other states than the real ones, or have other shapes.", "The magnetic cell is twice as large as the crystal's primitive cell. That folds the bands, so the next band can be the same one, brought from another wavevector.", "The remaining notes are on the crystal's structure and ground state.", "The crystal's relaxation moved far from the starting structure."], "on_the_method": {"known_error": "We have no test on magnets or on bands as narrow as its electrons', whose masses depend strongly on the functional, and whose real carriers often hop as small polarons."}}, "run_times": {"this_property": ["r²SCAN+rVV10 single point with band energies, 5 runs (22 atoms, 192 k-points, spin-polarised): from 2.4 min (bands at 28 k-points) to 8.7 min (bands at 320 k-points) on 16 vCPUs (Intel Xeon), summing to 31 min.", "BoltzTraP2, band interpolation and Boltzmann transport (22 atoms, 8 bands, 330 irreducible k-points): 6 s on 4 vCPUs (AMD EPYC).", "Together these used 8.2 vCPU-hours."]}}